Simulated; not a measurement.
{"formula": "C4H6ClLiN2", "space_group": "Pca2_1", "property": "electronic permittivity and Born charges", "method": {"name": "HSE06 perturbation theory, with the ions held, on the structure from r²SCAN+rVV10", "program": "dft", "known_error": "In our tests of HSE06 on 19 crystals without moments, the electronic permittivity was typically 2% from the measured one, and at worst 35% too low, but no tested crystal was molecular or hydrogen-bonded."}, "notes": ["The indices and the reflectance, at normal incidence, hold well below the gap and above the vibrations, and the polarisability is by Clausius and Mossotti's relation. A single permittivity is a mean over directions, and the single index and the reflectance follow from the mean electronic permittivity. The principal indices are listed lowest first, and the birefringence is their spread.", "Tensors have x along a and y in the plane of a and b, and a Born tensor is that of the atom at its site's listed position, with a row for each direction of the field. An element's sites are numbered in the structure's order.", "The structure's stability wasn't tested in HSE06.", "The remaining notes are on the crystal's structure and ground state.", "The gap in r²SCAN+rVV10 is typically 20 to 30% too narrow, by our tests."], "structure": {"cell": {"a": 7.314, "b": 12.558, "c": 7.405}, "sites": [["Li", "4a", 0.0927, 0.2463, 0], ["C", "4a", 0.0432, 0.8801, 0.0411], ["C", "4a", 0.0481, 0.9942, 0.0242], ["C", "4a", 0.0826, 0.5476, 0.0289], ["C", "4a", 0.2288, 0.6219, -0.0008], ["N", "4a", 0.0535, 0.0856, 1.0103], ["N", "4a", 0.1517, 0.6804, 0.4777], ["H", "4a", -0.0303, 0.5884, 0.097], ["H", "4a", 0.0009, 0.8435, 0.9137], ["H", "4a", 0.0552, 0.1436, 0.6446], ["H", "4a", 0.0343, 0.5173, 0.8995], ["H", "4a", 0.1321, 0.4806, 0.1101], ["H", "4a", 0.1786, 0.8507, 0.0776], ["Cl", "4a", 0.22, 0.3035, 0.2688]], "relaxed_in": "r²SCAN+rVV10", "starting_structure": "a measured one from the Crystallography Open Database"}, "values": {"electronic_permittivity": 2.24, "refractive_index": 1.5, "principal_refractive_indices": [1.432, 1.488, 1.567], "birefringence": 0.135, "reflectance_below_the_gap": 0.04, "electronic_polarisability_Å3_per_formula_unit": 11.9, "electronic_permittivity_tensor": [[2.21, 0, 0], [0, 2.46, 0], [0, 0, 2.05]], "born_charges_e": [{"site": "Li", "mean": 1.08, "tensor": [[1.05, 0.02, 0.01], [-0.04, 1.12, -0.01], [-0.05, 0, 1.07]]}, {"site": "C1", "mean": -0.19, "tensor": [[-0.05, -0.13, -0.01], [-0.1, -0.46, 0], [0.01, 0, -0.06]]}, {"site": "C2", "mean": 0.41, "tensor": [[0.14, 0.08, -0.01], [0.01, 0.94, -0.08], [0, -0.08, 0.14]]}, {"site": "C3", "mean": -0.2, "tensor": [[-0.28, -0.08, 0.09], [-0.05, -0.27, 0.07], [0.1, 0.06, -0.07]]}, {"site": "C4", "mean": 0.46, "tensor": [[0.67, 0.41, -0.09], [0.42, 0.51, -0.1], [-0.11, -0.11, 0.19]]}, {"site": "N1", "mean": -0.67, "tensor": [[-0.49, -0.07, 0], [-0.03, -1.03, 0.05], [0.01, 0.05, -0.48]]}, {"site": "N2", "mean": -0.7, "tensor": [[-0.87, 0.24, -0.06], [0.27, -0.76, 0.03], [-0.07, 0.05, -0.48]]}, {"site": "H1", "mean": 0.19, "tensor": [[0.25, -0.15, -0.07], [-0.14, 0.11, 0.03], [-0.06, 0.04, 0.22]]}, {"site": "H2", "mean": 0.18, "tensor": [[0.22, 0.1, 0.04], [0.11, 0.21, 0.1], [0.05, 0.09, 0.13]]}, {"site": "H3", "mean": 0.18, "tensor": [[0.18, 0.1, -0.01], [0.13, 0.18, 0.06], [0, 0.05, 0.17]]}, {"site": "H4", "mean": 0.11, "tensor": [[0.12, -0.06, 0.02], [-0.07, 0.16, 0.01], [0.02, 0, 0.06]]}, {"site": "H5", "mean": 0.18, "tensor": [[0.05, -0.05, -0.02], [-0.08, 0.31, -0.08], [-0.01, -0.06, 0.17]]}, {"site": "H6", "mean": 0.13, "tensor": [[0.09, -0.03, -0.03], [-0.04, 0.15, 0.02], [-0.04, 0.01, 0.14]]}, {"site": "Cl", "mean": -1.16, "tensor": [[-1.08, -0.01, -0.1], [0.01, -1.19, 0.09], [-0.08, 0.08, -1.21]]}]}, "ground_state": {"method": "r²SCAN+rVV10", "program": "dft", "energy_above_hull_meV_per_atom": 210, "magnetic_order": "none"}, "notes_on_the_results": {"notes": ["The remaining notes are on the crystal's structure and ground state.", "Its volume ends 8% smaller than in the measured structure from which it began. The calculation leaves out thermal and zero-point expansion."]}, "run_times": {"this_property": ["HSE06 single point (56 atoms, 4 k-points): 26 s on 16 vCPUs (Intel Xeon).", "HSE06 DFPT permittivity and Born charges with their ground state (56 atoms, 4 k-points, further k-points of its own for the field's response): 75 s on 16 vCPUs (AMD EPYC).", "Together these used 27 vCPU-minutes."]}}